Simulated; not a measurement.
{"formula": "Ag2CdSiSeS3", "space_group": "Cm", "property": "relaxed structure and formation energy", "method": {"name": "r²SCAN", "program": "dft", "known_error": "On compounds other than oxides and halides in our tests, it missed measured formation enthalpies by 0.06 eV per atom and volumes by 1.6% on average. Its competing phases and elements may have used one too. Put on one zero, their energies agreed within 0.13 meV per atom in nine of ten, but about one magnetic run in fifty ended in another state."}, "notes": ["A learned potential took the relaxation's first steps, and DFT finished it. No distortion of lower symmetry was looked for, except any that an order of spins or orbitals brings, so the crystal may be unstable against one.", "The hull is built from a list of measured and predicted phases of these elements, in the same method. Most of those were relaxed by a learned potential and then loosely by DFT, which in a few left the potential's cell as it was.", "In our tests the cohesive energies of 22 transition metals missed by 0.4 eV per atom on average, and a compound carries its elements' errors in proportion.", "A label such as S1 counts that element's sites, in the structure's order.", "The formation energy is relative to fcc Ag, hcp Cd, diamond Si, trigonal Se and orthorhombic S₈.", "Our list of phases has no other structure of this formula, so none was compared.", "r²SCAN puts Cu's and Ag's filled d levels too high, so such a compound's gap is typically 0.6 to 1.1 eV too narrow, and can close."], "structure": {"cell": {"a": 8.005, "b": 7.876, "c": 7.055, "beta": 124.02}, "sites": [["Ag", "4b", 0, 0.2284, 0], ["Cd", "2a", 0.4811, 0, 0.4862], ["Si", "2a", 0.9773, 0, 0.4823], ["Se", "2a", 0.321, 0, 0.7285], ["S", "2a", 0.8676, 0, 0.6972], ["S", "4b", 0.3756, 0.2827, 0.2621]], "relaxed_in": "r²SCAN", "before_relaxation": {"source": "a calculated one from the Open Quantum Materials Database", "space_group": "Cm", "cell": {"a": 8.089, "b": 7.975, "c": 7.09, "beta": 124.56}, "sites": [["Ag", "4b", 0, 0.2333, 0], ["Cd", "2a", 0.4944, 0, 0.486], ["Si", "2a", 0.9853, 0, 0.4824], ["Se", "2a", 0.3311, 0, 0.7265], ["S", "2a", 0.882, 0, 0.7035], ["S", "4b", 0.379, 0.2837, 0.2616]]}}, "values": {"formation_energy_eV_per_atom": -0.529, "energy_above_hull_meV_per_atom": 25, "cohesive_energy_eV_per_atom": 3.39, "band_gap_eV": 1.22, "gap_is_direct": false, "least_direct_gap_eV": 1.37, "density_g_per_cm3": 4.79, "volume_Å3_per_atom": 23.04, "magnetic_order": "none", "dimensions_of_bonding": 3, "is_polar": true, "nearest_neighbours_Å": {"Si–S": 2.14, "Si–Se": 2.29, "Ag–S": 2.53, "Cd–S": 2.58}, "neighbours": {"Ag": "3 S (2 at 2.53 and 1 at 2.55 Å) and 1 Se at 2.69 Å [AgS₃Se tetrahedron, angles 99 to 120°]", "Cd": "3 S at 2.58 Å and 1 Se at 2.65 Å [CdS₃Se tetrahedron, angles 103 to 119°]", "Si": "3 S at 2.14 Å and 1 Se at 2.29 Å [SiS₃Se tetrahedron, angles 105 to 112°]", "Se": "1 Si at 2.29 Å, 1 Cd at 2.65 Å and 2 Ag at 2.69 Å", "S1": "1 Si at 2.14 Å, 2 Ag at 2.53 Å and 1 Cd at 2.58 Å", "S2": "1 Si at 2.14 Å, 2 Ag at 2.53 and 2.55 Å and 1 Cd at 2.58 Å"}, "shortest_distances_of_other_pairs_Å": {"Ag–Ag": 3.6, "Ag–Cd": 3.88, "Cd–Si": 3.94, "Ag–Si": 3.94}, "lowest_mixture_of_other_formulas": [{"formula": "Ag2CdSiS4", "space_group": "Pmn2_1", "share_of_atoms": 0.6, "formation_energy_eV_per_atom": -0.576, "structure_is_by_analogy": true}, {"formula": "Ag8SiSe6", "space_group": "Pmn2_1", "share_of_atoms": 0.188, "formation_energy_eV_per_atom": -0.249, "structure_is_from": "Alexandria"}, {"formula": "SiS2", "space_group": "Ibam", "share_of_atoms": 0.113, "formation_energy_eV_per_atom": -0.759, "structure_is_from": "the Materials Project"}, {"formula": "CdSe", "space_group": "P6_3mc", "share_of_atoms": 0.1, "formation_energy_eV_per_atom": -0.765, "structure_is_from": "the Materials Project"}], "energy_above_that_mixture_meV_per_atom": 25}, "notes_on_the_results": {"notes": ["Through its 1 Se and 3 S, Ag shares corners with 4 Ag (Ag–S/Se–Ag 91 to 105°), 4 Cd and 4 Si. Through its 1 Se and 3 S, Cd shares corners with 8 Ag and 4 Si. Through its 1 Se and 3 S, Si shares corners with 8 Ag and 4 Cd.", "No moments survive from a start with parallel spins.", "The band gap is indirect, from a point near k = (0.91, 0, −0.25) to Γ. The least direct gap lies at Γ. Here k is in the reciprocal axes of the conventional cell."]}, "run_times": {"relaxation_and_ground_state": ["The learned potential PET-MAD, first guess at the structure, which DFT may not use (8 atoms): 10 s on 4 vCPUs (Intel Xeon).", "r²SCAN single point, 2 runs (8 atoms): 19 s (200 k-points) and 22 s (60 k-points, spin-polarised) on 4 vCPUs (Intel Xeon).", "r²SCAN relaxation (8 atoms, 60 k-points, 6 steps): 15 s on 4 vCPUs (AMD EPYC 9R45).", "r²SCAN single point with band energies, 3 runs (8 atoms, 60 k-points): from 10 s (bands at 15 k-points) to 20 s (bands at 90 k-points) on 4 vCPUs (AMD EPYC), summing to 41 s.", "Together these used 7.1 vCPU-minutes."]}}